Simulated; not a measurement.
{"formula": "WMoSe4", "space_group": "Cmm2", "property": "point defect", "of": {"defect": "Mo on W's site"}, "method": {"name": "HSE06 supercell at one k-point, with the atoms held where r²SCAN+rVV10 left them after a search in PBEsol, and corrected for its size", "program": "VASP 6.6.1, with our DFT code for the band gap and the permittivities, and pydefect 0.10.1 for the correction", "known_error": "This sort of defect wasn't checked systematically, but donors' levels deeper than 0.1 eV were 0.3 eV from measured ones on average, and anion vacancies' 0.5 eV."}, "notes": ["Charges from +2 to −2 were calculated, in a supercell of 48 atoms whose images lie 10.1 Å apart. There, at one mean-value k-point, away from Γ, VASP relaxed 13 defect structures with PBEsol, and then, with r²SCAN+rVV10, the best at each charge that the defect held. A relaxation stops, often at its first step in the second functional, once it is predicted to gain under 4 meV more in the first or 8 meV in the second, and that gain is counted. One that runs out of steps may have up to 50 meV left. The size correction (after Kumagai and Oba) uses a static permittivity of 6.2 to 15.4 by axis.", "Where Mo has a partly filled d or f shell, its levels are less sure, since its structures and spins are r²SCAN's, and a hybrid too can misplace such a shell.", "An electron that might trap itself beside it wasn't sought. Only the nearest neighbours are listed, so longer bonds may be left out."], "caution": "The crystal's structure or ground state is in some doubt; see the notes after the results.", "structure": {"cell": {"a": 3.311, "b": 13.329, "c": 5.713}, "sites": [["W", "2a", 0, 0, 0], ["Mo", "2b", 0, 0.5, 0.4978], ["Se", "4e", 0, 0.1247, 0.3323], ["Se", "4e", 0, 0.3756, 0.8327]], "relaxed_in": "r²SCAN+rVV10", "starting_structure": "a calculated one from the Open Quantum Materials Database"}, "values": {"host_band_gap_eV": 1.5, "stable_charges": [0], "transition_levels": []}, "ground_state": {"method": "r²SCAN+rVV10", "program": "our DFT code", "energy_above_hull_meV_per_atom": 6, "magnetic_order": "none"}, "notes_on_the_results": {"notes": ["VASP then ran HSE06 on one of the defect's structures and on the perfect cell, with the atoms held. Those are the states that were stable in r²SCAN or might become so, and the hybrid hasn't tested any other charge. The valence-band top is the perfect cell's highest level, moved by r²SCAN's step from its k-point to the true top, and the gap of 1.5 eV is HSE06's by our DFT code. These values leave out spin–orbit coupling, which narrows the ground state's gap by 0.04 eV.", "The defect is neutral at every Fermi level, with no level found in the gap. No positive state was found to be stable in the gap. No negative state was found to be stable in the gap.", "Counting from the valence-band top, the study from r²SCAN+rVV10's energies, in the same gap, has no level in the gap.", "At a charge of 0, it has 6 Se at 2.53 Å, where W had 6 Se at 2.53 Å.", "The remaining notes are on the crystal's structure and ground state.", "Another structure of this formula, one from the Materials Project in space group P-6m2, lies 5 meV per atom below the crystal.", "At its size, the gap in r²SCAN+rVV10 is typically 20 to 40% too narrow, by our tests, and can be under half the real one."]}, "run_times": {"this_property": ["Our DFT code, r²SCAN single point, 2 runs (6 atoms): 8 s (80 k-points) and 12 s (360 k-points) on 4 vCPUs (AMD EPYC).", "Our DFT code, r²SCAN single point with band energies, 4 runs (6 atoms): from 9 s (80 k-points, bands at 10 k-points) to 15 s (80 k-points, bands at 100 k-points) on 4 vCPUs (AMD EPYC), summing to 47 s.", "Our DFT code, HSE06 single point with band energies (6 atoms, 144 k-points, bands at 4 k-points): 81 s on 16 vCPUs (AMD EPYC).", "Our DFT code, r²SCAN DFPT Γ-point phonons, permittivity and Born charges with their ground state (6 atoms, 144 k-points, further k-points of its own for the field's response): 37 s on 16 vCPUs (AMD EPYC).", "pydefect, finite-size charge corrections, 13 runs: 2 to 3 s each on 4 vCPUs, summing to 27 s.", "Its runs, timed or not, include those on the perfect crystal, and the semilocal search for the defect's structures."]}}